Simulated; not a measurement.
{"formula": "Ti4Mn2N", "space_group": "Fd-3m", "property": "relaxed structure and formation energy", "method": {"name": "r²SCAN", "program": "dft", "known_error": "On magnetic metals in our tests, it missed measured formation enthalpies by 0.08 eV per atom and volumes by 2% on average. Its competing phases and elements may have used any of our builds. Put on one zero, their energies agreed within 0.13 meV per atom in nine of ten, but about one magnetic run in fifty ended in another state."}, "notes": ["A learned potential took the relaxation's first steps, and DFT finished it. No distortion of lower symmetry was looked for, except any that an order of spins or orbitals brings, so the crystal may be unstable against one.", "The hull is built from a list of measured and predicted phases of these elements, in the same method. Most of those were relaxed by a learned potential and then loosely by DFT, which in a few left the potential's cell as it was.", "In our tests the cohesive energies of 22 transition metals missed by 0.4 eV per atom on average, and a compound carries its elements' errors in proportion.", "The states at the Fermi level are averaged over about 0.1 eV.", "A label such as Ti1 counts that element's sites, in the structure's order.", "Our list of phases has no other structure of this formula, so none was compared.", "r²SCAN can give a metal moments that are too large, or that the real one lacks, and can choose the wrong order."], "values": {"formation_energy_eV_per_atom": -0.661, "energy_above_hull_meV_per_atom": 34, "cohesive_energy_eV_per_atom": 4.94, "band_gap_eV": 0.0, "states_at_fermi_level_per_eV_per_atom": 0.63, "unenhanced_sommerfeld_coefficient_mJ_per_K2_per_mol_of_atoms": 1.5, "density_g_per_cm3": 5.52, "volume_Å3_per_atom": 13.55, "magnetic_order": "ferrimagnetic", "kind_of_order_is_decided_in_this_method": true, "net_moment_μB_per_formula_unit": 2.63, "dimensions_of_bonding": 3, "is_polar": false, "nearest_neighbours_Å": {"Ti–N": 2.14, "Ti–Mn": 2.49}, "neighbours": {"Ti1": "6 Mn at 2.49 Å and 6 Ti at 3.00 Å [icosahedron]", "Ti2": "2 N at 2.14 Å (143° apart), 4 Mn (2 at 2.70 and 2 at 3.00 Å) and 10 Ti (4 at 2.98, 2 at 3.00 and 4 at 3.07 Å)", "Mn": "9 Ti (3 at 2.49, 3 at 2.70 and 3 at 3.00 Å) and 3 Mn at 2.74 Å", "N": "6 Ti at 2.14 Å [NTi₆ octahedron]"}, "lowest_mixture_of_other_formulas": [{"formula": "TiMn", "space_group": "Pm-3m", "share_of_atoms": 0.571, "formation_energy_eV_per_atom": -0.124, "structure_is_by_analogy": true}, {"formula": "Ti2N", "space_group": "P4_2/mnm", "share_of_atoms": 0.429, "formation_energy_eV_per_atom": -1.458, "structure_is_from": "the Materials Project"}], "energy_above_that_mixture_meV_per_atom": 34}, "structure": {"origin_choice": 2, "cell": {"a": 11.491}, "sites": [["Ti", "16c", 0, 0, 0], ["Ti", "48f", 0.4415, 0.125, 0.125], ["Mn", "32e", 0.2093, 0.2093, 0.2093], ["N", "16d", 0.5, 0.5, 0.5]], "relaxed_in": "r²SCAN", "before_relaxation": {"source": "a guess, made by putting other elements into a known structure and scaling its cell", "space_group": "Fd-3m", "origin_choice": 2, "cell": {"a": 11.425}, "sites": [["Ti", "16c", 0, 0, 0], ["Ti", "48f", 0.44, 0.125, 0.125], ["Mn", "32e", 0.2127, 0.2127, 0.2127], ["N", "16d", 0.5, 0.5, 0.5]]}}, "notes_on_the_results": {"notes": ["The formation energy is relative to ω-Ti (lower in r²SCAN than its usual form), antiferromagnetic δ-Mn (lower in r²SCAN than its usual form) and N₂ molecules."]}, "run_times": {"relaxation_and_ground_state": ["The learned potential PET-OMat, first guess at the structure, which DFT may not use (28 atoms): 10 s on 4 vCPUs (AMD EPYC).", "r²SCAN single point (28 atoms, 3×3×3 k-mesh, spin-polarised): 68 s on 4 vCPUs (Intel Xeon).", "r²SCAN single point (28 atoms, 5×5×5 k-mesh, spin-polarised, light settings): 34 s on 16 vCPUs (Intel Xeon).", "r²SCAN relaxation, 3 runs (spin-polarised): from 51 s to 3.2 min (both of those: 56 atoms, 64 k-points, 5 steps) on 16 vCPUs, summing to 4.9 min.", "r²SCAN single point (28 atoms, 5×5×5 k-mesh, light settings): 20 s on 4 vCPUs (Intel Xeon).", "r²SCAN single point, 15 runs (spin-polarised): from 6 s (28 atoms, 5×5×5 k-mesh, light settings) to 5.7 min (56 atoms, 108 k-points) on 16 vCPUs, summing to 19 min.", "r²SCAN single point with band energies, 6 runs (28 atoms, 6×6×6 k-mesh, spin-polarised): from 37 s (bands at 10 k-points) to 63 s (bands at 12 k-points) on 16 vCPUs (Intel Xeon), summing to 4.8 min.", "Together these used 7.9 vCPU-hours."]}}